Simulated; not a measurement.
{"formula": "Sc3Se", "space_group": "Cmcm", "property": "magnetic moments under pressure", "method": {"name": "r²SCAN, from cells of slightly less and more volume with the shape and atoms relaxed, at 0 K", "program": "dft", "known_error": "In our tests of r²SCAN on three strongly magnetic metals, the net moment's fall with pressure was within 12% of the measured one in two of them, but three times too small in YFe₂, and in 29 crystals whose d ln m/d ln V was 1 or more, another meta-GGA found no magnetic order in half, and typically differed by a factor of two in the rest."}, "notes": ["The remaining notes are on the crystal's structure and ground state.", "r²SCAN can give a metal moments that are too large, or that the real one lacks, and can choose the wrong order."], "caution": "The crystal's structure or ground state is in some doubt; see the notes after the results.", "structure": {"cell": {"a": 3.63, "b": 10.995, "c": 8.538}, "sites": [["Sc", "4c", 0, 0.0649, 0.25], ["Sc", "8f", 0, 0.362, 0.0441], ["Se", "4c", 0, 0.7623, 0.25]], "relaxed_in": "r²SCAN", "starting_structure": "a calculated one from the Alexandria database"}, "values": {"log_moment_slope_with_log_volume": 0.87, "hydrostatic_bulk_modulus_GPa": 72.1}, "ground_state": {"method": "r²SCAN", "program": "dft", "energy_above_hull_meV_per_atom": 25, "magnetic_order": "antiferromagnetic", "kind_of_order_is_decided_in_this_method": false}, "notes_on_the_results": {"notes": ["With 2% less and more volume (steps of 0.02 in ln V), and the shape and atoms relaxed, in the same magnetic order, the pressure changes by +1.50 and −1.38 GPa, which is a bulk modulus of 72.1 GPa. Each 1% of volume changes a by 0.28%, b by 0.41% and c by 0.31%.", "The integral of the spin density's size, which is 0.20 μB per atom, changes by −1.63% when squeezed and by +1.84% when stretched, so d ln m/d ln V is 0.87.", "The remaining notes are on the crystal's structure and ground state.", "The magnetic order is undecided, since the lowest states are too close to rank with confidence."]}, "run_times": {"this_property": ["r²SCAN relaxation in a fixed cell, 6 runs (8 atoms, 576 k-points, spin-polarised): from 44 s (1 step) to 92 s (3 steps) on 16 vCPUs (AMD EPYC), summing to 7.0 min."]}}